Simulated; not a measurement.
{"formula": "Zn4Al", "space_group": "I4/m", "property": "plasma frequency and Fermi velocity", "method": {"name": "r²SCAN", "program": "The DFT code and BoltzTraP2 26.3.1", "known_error": "In our tests on 28 metals, its plasma frequencies missed the measured ones by 13% in the median and were mostly too high, most of all in the magnets Fe and FeSn, at 1.7 and 2.6 times the measured."}, "notes": ["BoltzTraP2 interpolated the bands from 6298 irreducible k-points. The sums over the Fermi surface are at 300 K, without spin–orbit coupling. The plasma frequency is Drude's, unscreened. All electrons are taken to have one mean free path λ, which isn't calculated. Correlations that make electrons heavier are left out."], "caution": "The crystal's structure or ground state is in some doubt; see the notes after the results.", "structure": {"cell": {"a": 6.157, "c": 3.895}, "sites": [["Zn", "8h", 0.199, 0.4009, 0], ["Al", "2a", 0, 0, 0]], "relaxed_in": "r²SCAN", "starting_structure": "a calculated one from the Alexandria database"}, "values": {"plasma_frequency_eV": 11.07, "rms_fermi_velocity_1e5_m_per_s": 15.6, "resistivity_times_mean_free_path_1e-16_ohm_m2": 6.45, "lowest_plasma_frequency_eV": 10.86, "highest_plasma_frequency_eV": 11.49, "resistivity_times_mean_free_path_along_best_axis_1e-16_ohm_m2": 6.02, "resistivity_times_mean_free_path_along_worst_axis_1e-16_ohm_m2": 6.68}, "ground_state": {"method": "r²SCAN", "program": "dft", "energy_above_hull_meV_per_atom": 38, "magnetic_order": "none"}, "notes_on_the_results": {"notes": ["The plasma frequency is 10.86 eV in the ab plane and 11.49 along c, with a root mean square of 11.07. On their own k-mesh, these sums have 0.28 states per eV and atom at the Fermi level.", "The resistivity times λ is 6.68 × 10⁻¹⁶ Ω m² in the ab plane and 6.02 along c, with a harmonic mean of 6.45.", "The remaining notes are on the crystal's structure and ground state.", "The crystal's relaxation began in space group C2/m with 5 atoms in the primitive cell, and ended within 0.03 Å of the higher symmetry of space group I4/m.", "Another structure of this formula, one from Alexandria in space group R-3m, lies 9 meV per atom below the crystal."]}, "run_times": {"this_property": ["r²SCAN single point with band energies, 4 runs (5 atoms, 640 k-points): from 23 s (bands at 320 k-points) to 33 s (bands at 296 k-points) on 4 vCPUs (Intel Xeon), summing to 1.9 min.", "r²SCAN single point with band energies, 8 runs (5 atoms, 640 k-points): from 6 s (bands at 1,259 k-points) to 14 s (bands at 1,260 k-points) on 16 vCPUs, summing to 76 s.", "BoltzTraP2, band interpolation and Boltzmann transport, 3 runs (5 atoms, 6 bands): from 13 s (296 irreducible k-points) to 27 s (2,295 irreducible k-points) on 4 vCPUs (Intel Xeon), summing to 56 s.", "BoltzTraP2, band interpolation and Boltzmann transport (5 atoms, 6 bands, 6,298 irreducible k-points): 2.5 min on 32 vCPUs (AMD EPYC).", "Together these used 1.9 vCPU-hours."]}}